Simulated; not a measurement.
{"formula": "LaMgAg2", "space_group": "R-3m", "property": "Bader charges", "method": {"name": "r²SCAN, with Bader's analysis of the density", "program": "our DFT code", "known_error": "In our tests on over 100 crystals, our DFT code's and VASP's mean charges of an element differed by 0.01 e in the median, and by about 0.3 e at most, in perchlorates, where our DFT code's match a calculation with all the electrons."}, "notes": ["A Bader charge is not an oxidation state: in a salt it's usually smaller, and in an alloy it also counts how the atoms share the space.", "Our own script averages the atoms' charges, and gives any maximum of the density on a bond between two like atoms of a non-metal or metalloid to those atoms.", "Electrons between the atoms, as in an electride, count as an atom's unless the density has a maximum there."], "caution": "The crystal's structure or ground state is in some doubt; see the notes after the results.", "values": {"mean_charges_e": {"La": 1.42, "Mg": 1.36, "Ag": -1.39}, "mean_basin_volumes_Å3": {"La": 24.3, "Mg": 9.1, "Ag": 31.5}}, "structure": {"cell": {"a": 4.845, "c": 14.206}, "sites": [["La", "3a", 0, 0, 0], ["Mg", "3b", 0, 0, 0.5], ["Ag", "6c", 0, 0, 0.2177]], "relaxed_in": "r²SCAN", "starting_structure": "a calculated one from the Alexandria database"}, "ground_state": {"method": "r²SCAN", "program": "our DFT code", "energy_above_hull_meV_per_atom": 9, "magnetic_order": "none"}, "notes_on_the_results": {"notes": ["The remaining notes are on the crystal's structure and ground state.", "Another structure of this formula, one built by analogy with a form of LaMgCu₂, in space group P6_3/mmc, lies 9 meV per atom below the crystal."]}, "run_times": {"this_property": ["Our DFT code, r²SCAN single point with Bader charges (4 atoms, 2,646 k-points): 27 s on 4 vCPUs (AMD EPYC)."]}}